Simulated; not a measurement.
{"formula": "SbP4O12", "space_group": "P2_1", "property": "relaxed structure and formation energy", "method": {"name": "r²SCAN", "program": "dft", "known_error": "On oxides and halides in our tests, it missed measured formation enthalpies by 0.07 eV per atom and volumes by 1% on average. Its competing phases and elements may have used any of our builds. Put on one zero, their energies agreed within 0.13 meV per atom in nine of ten, but about one magnetic run in fifty ended in another state."}, "notes": ["DFT took every step of the relaxation. No distortion of lower symmetry was looked for, except any that an order of spins or orbitals brings, so the crystal may be unstable against one.", "The values with spin–orbit coupling rest on a further run, with no atom moved and the spins started along c. All the others leave it out.", "The hull is built from a list of measured and predicted phases of these elements, in the same method. Most of those were relaxed by a learned potential and then loosely by DFT, which in a few left the potential's cell as it was.", "A label such as P1 counts that element's sites, in the structure's order.", "The formation energy is relative to rhombohedral Sb, black P (measured enthalpies usually start from red P or else from white P, which lies higher) and O₂ molecules.", "The relaxed crystal is itself among the listed phases, one from the Materials Project.", "r²SCAN can choose the wrong magnetic order, or give one to a crystal that really has none."], "caution": "Some of these results are doubtful; see the notes after them.", "values": {"formation_energy_eV_per_atom": -2.025, "energy_above_hull_meV_per_atom": 56, "cohesive_energy_eV_per_atom": 4.98, "band_gap_eV": 0.49, "gap_is_direct": false, "least_direct_gap_eV": 0.56, "density_g_per_cm3": 3.26, "volume_Å3_per_atom": 13.13, "magnetic_order": "antiferromagnetic", "kind_of_order_is_decided_in_this_method": true, "net_moment_μB_per_formula_unit": 0.0, "formation_energy_with_spin_orbit_eV_per_atom": -2.022, "band_gap_with_spin_orbit_eV": 0.49, "dimensions_of_bonding": 3, "is_polar": true, "nearest_neighbours_Å": {"P–O": 1.46, "Sb–O": 2.09}, "neighbours": {"Sb": "7 O at 2.09 to 2.33 Å", "P1, P2, P3 and P4": "4 O at 1.46 to 1.62 Å", "O1, O3, O5, O8, O9, O10 and O12": "1 P at 1.48 to 1.52 Å and 1 Sb at 2.09 to 2.33 Å (P–O–Sb 130 to 150°)", "O2, O6, O7 and O11": "2 P at 1.57 to 1.62 Å (129 to 146° apart)", "O4": "1 P at 1.46 Å"}, "lowest_mixture_of_other_formulas": [{"formula": "SbP2O7", "space_group": "Pna2_1", "share_of_atoms": 0.588, "formation_energy_eV_per_atom": -2.056, "structure_is_from": "the Materials Project"}, {"formula": "P2O5", "space_group": "Pnma", "share_of_atoms": 0.412, "formation_energy_eV_per_atom": -2.118, "structure_is_from": "the Materials Project"}], "energy_above_that_mixture_meV_per_atom": 56}, "structure": {"cell": {"a": 7.053, "b": 8.651, "c": 7.318, "beta": 89.62}, "sites": [["Sb", "2a", 0.2513, -0.0162, 0.2517], ["P", "2a", 0.0218, 0.1771, 0.6165], ["P", "2a", 0.0769, 0.4531, 0.0904], ["P", "2a", 0.4149, 0.253, 0.5658], ["P", "2a", 0.4405, 0.6432, 0.0886], ["O", "2a", 0.0011, 0.959, 0.1025], ["O", "2a", 0.0225, 0.0968, 0.811], ["O", "2a", 0.0458, 0.0606, 0.4677], ["O", "2a", 0.0684, 0.3103, 0.1958], ["O", "2a", 0.1506, 0.7778, 0.3932], ["O", "2a", 0.2041, 0.2821, 0.6364], ["O", "2a", 0.2953, 0.5075, 0.0659], ["O", "2a", 0.3492, 0.7992, 0.0659], ["O", "2a", 0.4145, 0.1928, 0.3764], ["O", "2a", 0.3886, 0.1103, 0.0266], ["O", "2a", 0.4948, 0.1252, 0.7023], ["O", "2a", 0.511, 0.4054, 0.5978]], "relaxed_in": "r²SCAN", "before_relaxation": {"source": "a calculated one from the Materials Project", "space_group": "P2_1", "cell": {"a": 7.154, "b": 8.471, "c": 7.541, "beta": 91.5}, "sites": [["Sb", "2a", 0.25, 0, 0.2485], ["P", "2a", 0.0038, 0.1723, 0.6097], ["P", "2a", 0.086, 0.4398, 0.093], ["P", "2a", 0.3959, 0.2596, 0.5848], ["P", "2a", 0.4378, 0.6441, 0.0827], ["O", "2a", 0.0006, 0.9587, 0.0925], ["O", "2a", 0.0113, 0.074, 0.7912], ["O", "2a", 0.0271, 0.0653, 0.4527], ["O", "2a", 0.0838, 0.2833, 0.1793], ["O", "2a", 0.1679, 0.7765, 0.3937], ["O", "2a", 0.184, 0.2809, 0.6441], ["O", "2a", 0.3018, 0.4964, 0.0751], ["O", "2a", 0.337, 0.7996, 0.0632], ["O", "2a", 0.3998, 0.2024, 0.3966], ["O", "2a", 0.4052, 0.1186, 0.0438], ["O", "2a", 0.4753, 0.1254, 0.7175], ["O", "2a", 0.4875, 0.4168, 0.6233]]}}, "notes_on_the_results": {"notes": ["Through its 7 O, Sb shares corners with 7 P. Through their 4 O, P1, P3 and P4 each share corners with 2 Sb and 2 P (P–O–P 129 to 146°). Through its 4 O, P2 shares corners with 1 Sb and 2 P (P–O–P 138 to 146°).", "Started from a learned potential's guess instead, DFT ends with 26 of the 34 atoms over 0.15 Å from the places that are given, by up to 0.43 Å for O, in a cell that is strained by up to 6%. That is 53 meV higher for all 34 atoms together, though on another k-mesh.", "Another structure of this formula, one from the Materials Project in space group C2/c, lies 14 meV per atom below the crystal. That structure has a formation energy of −2.040 eV per atom and 12.2 Å³ per atom, and is listed with 34 atoms in its primitive cell. On its own mesh of k-points, that structure's gap is 0.5 eV in r²SCAN (a full calculation may find another magnetic order, and a gap that differs by about 1 eV).", "The band gap is indirect, from the zone-boundary point k = (0.5, 0.5, 0.5) to the zone-boundary point k = (0, 0.5, 0). The least direct gap lies at the zone-boundary point k = (0, 0.5, 0). Here k is in the reciprocal axes of the conventional cell.", "In r²SCAN, a gap as narrow as this crystal's is often half the real one, or less.", "By the formula's charges, its Sb has a partly filled s shell, so in the real crystal those ions may split into two valences, and have no moments. In our tests the lowest forms of BaBiO₃, SrBiO₃ and BiO₂ had two Bi sites and no moments."]}, "run_times": {"relaxation_and_ground_state": ["The learned potential PET-MAD, first guess at the structure, which DFT may not use (34 atoms): 26 s on 4 vCPUs (AMD EPYC).", "r²SCAN single point, 42 runs: from 8 s (34 atoms, 48 k-points, light settings) to 91 s (34 atoms, 200 k-points, spin-polarised) on 16 vCPUs, summing to 19 min.", "r²SCAN relaxation, 3 runs (34 atoms, spin-polarised): from 52 s (90 k-points, 7 steps) to 70 s (96 k-points, 7 steps) on 16 vCPUs (AMD EPYC), summing to 2.9 min.", "r²SCAN single point with band energies, 3 runs (34 atoms, spin-polarised): from 45 s (36 k-points, bands at 13 k-points) to 93 s (90 k-points, bands at 134 k-points) on 16 vCPUs, summing to 3.4 min.", "r²SCAN+SOC single point with band energies (34 atoms, 36 k-points, bands at 13 k-points): 37 s on 16 vCPUs (AMD EPYC).", "Together these used 7.0 vCPU-hours."]}}